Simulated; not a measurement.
{"formula": "Sc2MgTi", "space_group": "P4/mmm", "property": "surface energy and work function", "of": {"face": "(1 0 0)", "terminations": ["Mg (out of MgTi), with 2 Sc at 1.63 Å beneath it as cut", "Ti (out of MgTi), with 2 Sc at 1.63 Å beneath it as cut"]}, "method": {"name": "r²SCAN on a slab", "program": "dft", "known_error": "In our r²SCAN tests on four faces of Fe and Ni, work functions were 0.25 to 1.0 eV too low, and Fe's mean surface energy matched measurement; other magnets' are untested."}, "notes": ["The slab was started in the crystal's magnetic order, and no other was tried at the face.", "The surface stress is rough: in our test on one face of a metal, it went from 0.8 to 1.9 N/m with the mesh and the thickness.", "The moments are sizes, for each element's outermost atoms, however deep those lie. Each is within a sphere whose radius is about 0.4 of its atom's shortest bond, so a change in that bond at the face changes the value by that alone.", "The cut shares one plane's atoms unevenly between the two sides, and a face that ends in a whole plane can have very different values.", "The slab's two sides differ, so its energy and stress are their means, and any pair of numbers is in the order of the terminations.", "The slab is bare and stoichiometric. A learned potential (PET-OMat) chose its cut and starting positions, from which r²SCAN relaxed it, with its middle held. A reconstruction may have been missed, and no other thickness was tried."], "caution": "The crystal's structure or ground state is in some doubt; see the notes after the results.", "values": {"mean_surface_energy_J_per_m2": 1.45, "work_function_eV": [3.7, 3.42], "mean_tensile_surface_stress_averaged_over_directions_N_per_m": 1.1, "outer_atoms_move_out_from_slab_middle_A": [{"Mg": -0.17}, {"Ti": -0.3}], "moment_within_spheres_of_topmost_atoms_μB": [{"Ti": 1.13}, {"Ti": 1.47}], "their_moment_within_spheres_in_the_crystal_μB": [{"Ti": 1.15}, {"Ti": 1.15}]}, "structure": {"cell": {"a": 3.258, "c": 8.449}, "sites": [["Sc", "2g", 0, 0, 0.2688], ["Mg", "1c", 0.5, 0.5, 0], ["Ti", "1d", 0.5, 0.5, 0.5]], "relaxed_in": "r²SCAN", "starting_structure": "a calculated one from the Alexandria database", "slab": {"atoms": 32, "thickness_A": 13.0, "surface_cell": {"a": 6.52, "b": 8.45, "gamma": 90.0}}}, "ground_state": {"method": "r²SCAN", "program": "dft", "energy_above_hull_meV_per_atom": 15, "magnetic_order": "antiferromagnetic"}, "notes_on_the_results": {"notes": ["The cut breaks 14.5 Sc–Mg (3.23 Å), 14.5 Sc–Ti (3.02 Å), 7.3 Sc–Sc (3.26 Å), 3.6 Mg–Mg (3.26 Å) and 3.6 Ti–Ti (3.26 Å) bonds per nm², for the two new faces together.", "Another cut of this face gives 1.41 J/m², as the mean of its two sides.", "The remaining notes are on the crystal's structure and ground state.", "Only some starts reach its moments, and DFT often gives such a metal moments that the real one lacks, so this one's may not be real."]}, "run_times": {"this_property": ["The learned potential PET-OMat, first guess at the structure, which DFT may not use (8 atoms): 8 s on 4 vCPUs (AMD EPYC).", "The learned potential PET-OMat, screening and relaxations of candidate slabs, 3 runs (at most 96 atoms): from 46 s (1 face) to 4.1 min (14 faces) on 16 vCPUs (AMD EPYC), summing to 6.2 min.", "r²SCAN relaxation in a fixed cell, 5 runs (spin-polarised, cell with vacuum): from 34 s (16 atoms, 64 k-points, 3 steps) to 9.9 min (64 atoms, 12 k-points, 6 steps) on 16 vCPUs, summing to 18 min.", "r²SCAN single point, 9 runs (spin-polarised): from 17 s (8 atoms, 1,152 k-points) to 10 min (32 atoms, 63 k-points, cell with vacuum) on 16 vCPUs, summing to 33 min.", "Together these used 15 vCPU-hours.", "These runs were for 5 cuts of its faces together."]}}